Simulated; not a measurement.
{"formula": "MoCoAs", "space_group": "Pnma", "property": "a calculation that gave no result", "of": {"calculation": "magnetocrystalline anisotropy", "settings": {"functional": "r2SCAN", "self-consistent": false}}, "method": {"name": "magnetocrystalline anisotropy, for the crystal as relaxed in r²SCAN", "program": "dft"}, "notes": ["The remaining notes are on the crystal's structure and ground state.", "r²SCAN puts the magnetic metals Cr, Fe and Co too low in energy beside many of their compounds, so one that has been made can seem unstable, most of all where that element is among its competing phases.", "r²SCAN can give a metal moments that are too large, or that the real one lacks, and can choose the wrong order."], "structure": {"cell": {"a": 6.032, "b": 3.821, "c": 6.912}, "sites": [["Mo", "4c", 0.0256, 0.25, 0.1683], ["Co", "4c", 0.147, 0.25, 0.5632], ["As", "4c", 0.2724, 0.25, 0.8779]], "relaxed_in": "r²SCAN", "starting_structure": "a calculated one, made by putting other elements into a structure from the Materials Project or the Crystallography Open Database and relaxing it with the learned potential PET-OMat"}, "ground_state": {"method": "r²SCAN", "program": "dft", "energy_above_hull_meV_per_atom": 94, "magnetic_order": "ferrimagnetic"}, "notes_on_the_results": {"notes": ["The anisotropy is not settled, since the spins' response to spin–orbit coupling comes out unstable. An unstable response may be the method's fault, or the calculated collinear order may be no minimum."]}, "run_times": {"this_calculation": ["r²SCAN single point with force-theorem magnetic anisotropy, stopped by an error, 3 runs (12 atoms, 256 k-points, spin-polarised): 57 s to 2.7 min each on 16 vCPUs, summing to 4.7 min."]}}